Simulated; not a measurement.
{"material": "A free film of wurtzite (P6₃mc) GaN with (0001) faces, 6 layers of cations thick, in a 2×2 cell, at its crystal's own lattice, with 4 × (NH2⁻ added on the polarisation's positive face and H⁺ added on its negative one) in the cell", "series": ["A free film of a compound in the phase wurtzite (P6₃mc) with (0001) faces, 6 layers of cations thick, in a 2×2 cell, at its crystal's own lattice, with 4 × (NH2⁻ added on the polarisation's positive face and H⁺ added on its negative one) in the cell. What changes is the compound.", "A free film of wurtzite (P6₃mc) GaN with (0001) faces, 6 layers of cations thick, in a 2×2 cell, at its crystal's own lattice. What changes is what cancels the polarisation's bound charge.", "A free film of wurtzite (P6₃mc) GaN with (0001) faces, 6 layers of cations thick, in a 2×2 cell, at its crystal's own lattice, with n × (NH2⁻ added on the polarisation's positive face and H⁺ added on its negative one) in the cell. What changes is the number n."], "method": "Plane-wave PAW DFT in VASP 6.6.1, with static nuclei and a 600 eV cutoff, on a neutral periodic film of Ga24N28H12 with 14 Å of vacuum and a dipole correction. It was cut from the crystal's r²SCAN+rVV10 structure (indexed on a cell of 3.185, 3.185 and 5.188 Å at 90.0°, 90.0° and 120.0°), with a face of 6.369 × 6.369 Å at 60.0°. Energies are on a 3×3 k-mesh. There is no vibrational energy, substrate or electrode. The learned potential PET-MAD, with an electrostatic term of ours, relaxed 1182 arrangements of a face on 1 cut of the crystal, with the inside held, and then 26 whole films. With its steps, r²SCAN+rVV10 relaxed 3 structures, and this is the lowest that keeps the phase. The others ended +0.00 and +0.07 eV from it. No larger cell was searched, and no other phase unless the film fell into it. Its cations were cut only as they can be in the face's smallest cell. Every atom was free, with no symmetry. The other functionals' values are single points on that structure and on its crystal's. By our own marks, a film keeps its phase if at most a twentieth of its middle layers' bonds break, as few are new, and as vectors they lie within 0.28 Å of the crystal's on average. A bond that moves by over 1.2 Å counts as broken.", "known_errors": ["We have no measured energy for this sort of ending.", "The crystals' ionisation energies in HSE06, one-shot or self-consistent, against 9 from photoemission on oxides and GaN: 7% off on average (our mark is 10%), and 3 are too large in size; the changes between them are 71% off (mark 50%), and 24 of 27 go the right way. This missed our marks.", "A search with twice the effort, from another seed, found a lower form, by over 0.02 J/m², in 3 of 34 films with an ending or moved ions that keep their phase. The largest gain was 0.09 J/m², or 8% of their mean surface energy.", "The records give the forms so found, but a film with no such start may have missed as much.", "With hydrogen on the faces, the levels depend on which of several nearly tied arrangements is lowest. In 33 of our first 94 watered films with several forms, those within 0.1 eV of each other differed by over 0.5 eV in the vacuum's step, and by up to 1.9 eV, or 30% of an ionisation energy.", "In PBEsol, Quantum ESPRESSO's energies for each area differ from VASP's by 1.1% on average, in 82 of our bare films.", "On average over the 22 of our bare GaN films that had both, one-shot HSE06 differs from self-consistent HSE06 by 0.2% in the energy for each area, +0.15 eV (+2.4%) in the ionisation energy and -0.00 eV (-0.1%) in the gap."], "doubts": ["Some of these results are doubtful; see the notes after them."], "thickness_at_the_crystal's_density_nm": 1.56, "r²SCAN+rVV10_phase": "Of the 48 bonds that its middle has as cut, it has broken 0, and it has made 0 new. As vectors they lie 0.06 Å from the crystal's. The coordination there is 4.0. So it keeps its phase.", "energies": {"about": "The film's energy over that of its crystal and the gases, for the area of its two faces, so it's their mean. The cell takes up 4 NH3, as free molecules at 0 K.", "excess_energy_J_per_m2": {"r²SCAN+rVV10": 0.678, "r²SCAN": 0.62, "PBEsol": 0.516, "LDA": 0.319, "spread_as_percent_of_the_main_value": 53}, "the_compound's_usual_phase": "wurtzite (P6₃mc)", "the_film's_energy_over_that_phase's_crystal_and_the_gases_meV_per_cation": {"r²SCAN+rVV10": 123.9, "r²SCAN": 113.3, "PBEsol": 94.3, "LDA": 58.3}, "energy_of_the_change_from_the_bare_film_eV": {"for": "each pair of charges", "r²SCAN+rVV10": -3.101, "r²SCAN": -2.934, "PBEsol": -2.816, "LDA": -3.183, "methods_agree_on_the_sign": "yes"}}, "r²SCAN+rVV10_stress": {"about": "The film's stress beyond its crystal's, as the mean of its two faces. It's positive where a face would shrink, and x is along the cell's first axis.", "excess_stress_N_per_m": {"xx": 0.03, "yy": -0.03, "xy": 0.05}}, "r²SCAN+rVV10_polarisation": {"the_crystal's_bound_charge_by_formal_charges": "2.96 e on each face of the cell (135 μC/cm²), positive on the top", "opposite_charge_of_the_moved_ions_e": 4, "cations'_mean_shift_against_the_anions_along_x_y_and_the_normal_A": {"in_the_crystal": [0.0, 0.0, 0.64], "in_the_film's_middle": [0.0, 0.0, 0.704]}, "about_that_shift": "The film's is the crystal's, plus the mean change in each middle cation's offset from the centre of the 5 anions that are its nearest in the unstrained crystal.", "that_shift_in_the_middle_along_the_crystal's_as_percent_of_it": 110}, "levels_eV": {"the_top's_vacuum_over_the_bottom's": {"r²SCAN+rVV10": 3.55, "r²SCAN": 3.69, "PBEsol": 3.44, "LDA": 3.46}, "a_triplet's_energy_over_this_state_in_r²SCAN+rVV10": "about 1.1. "}, "r²SCAN+rVV10_structure": {"about": "Coordinations are Hoppe's effective ones, with their weighted bond lengths. An anion's charge is Bader's, with its hydrogens'. A face's anions are those down to 1.2 Å under its outer layer of cations.", "space_group_within_0.05_A": "Pc", "its_cut_leaves_two_like_faces": false, "the_crystal": {"coordination": 4.0, "bond_A": 1.949, "bader_charge_e": 1.62, "anions": ["8 N on 4 cations at 1.95 Å, -1.62 e"]}, "layers_of_cations_from_the_top": {"coordination": [4.0, 4.0, 4.0, 4.0, 4.0, 4.0], "bond_A": [1.942, 1.95, 1.95, 1.95, 1.952, 1.939], "bader_charge_e": [1.64, 1.62, 1.62, 1.62, 1.61, 1.62]}, "spacings_between_them_A": [2.603, 2.607, 2.607, 2.608, 2.614], "their_changes_from_the_crystal's_percent": [0.3, 0.5, 0.5, 0.5, 0.8], "each_face's_anions_and_any_foreign_ones_inside": {"top": ["4 N on 4 cations at 1.95 Å, -1.61 e", "4 NH2 on 1 cation at 1.89 Å, -0.48 e"], "bottom": ["4 NH on 3 cations at 1.95 Å, -1.16 e"]}, "cell_A": [[6.369, 0.0, 0.0], [3.185, 5.516, 0.0], [0.0, 0.0, 31.1]], "fractional_positions": {"H": "0.1993 0.4310 0.7744; 0.6994 0.9310 0.7744; 0.9310 0.1993 0.7744; 0.4310 0.6993 0.7744; 0.8243 0.4966 0.7703; 0.3243 0.9966 0.7703; 0.9967 0.8243 0.7703; 0.4967 0.3243 0.7703; 0.3331 0.3330 0.2256; 0.8331 0.3330 0.2256; 0.3331 0.8330 0.2256; 0.8331 0.8330 0.2256", "N": "0.3073 0.8540 0.7594; 0.8073 0.3540 0.7594; 0.3540 0.3074 0.7594; 0.8540 0.8074 0.7594; 0.1656 0.1674 0.6765; 0.6673 0.1656 0.6765; 0.6656 0.6674 0.6765; 0.1673 0.6656 0.6765; 0.3328 0.8332 0.5927; 0.8328 0.3332 0.5927; 0.8332 0.8328 0.5927; 0.3332 0.3328 0.5927; 0.1664 0.1665 0.5088; 0.1665 0.6664 0.5088; 0.6664 0.6665 0.5088; 0.6665 0.1664 0.5088; 0.3332 0.3330 0.4250; 0.3331 0.8331 0.4250; 0.8331 0.3331 0.4250; 0.8332 0.8330 0.4250; 0.6665 0.1664 0.3409; 0.1665 0.1664 0.3409; 0.1665 0.6664 0.3409; 0.6665 0.6664 0.3409; 0.3331 0.3330 0.2586; 0.3331 0.8330 0.2586; 0.8331 0.3330 0.2586; 0.8331 0.8330 0.2586", "Ga": "0.3343 0.3317 0.6989; 0.8316 0.3344 0.6989; 0.8343 0.8317 0.6989; 0.3316 0.8344 0.6989; 0.1660 0.1667 0.6152; 0.6667 0.1660 0.6152; 0.6660 0.6667 0.6152; 0.1667 0.6660 0.6152; 0.3331 0.8332 0.5314; 0.8331 0.3332 0.5314; 0.8332 0.8330 0.5314; 0.3332 0.3330 0.5314; 0.1665 0.1664 0.4476; 0.1665 0.6664 0.4476; 0.6665 0.6664 0.4476; 0.6665 0.1664 0.4476; 0.3332 0.3330 0.3637; 0.3332 0.8330 0.3637; 0.8332 0.3330 0.3637; 0.8332 0.8330 0.3637; 0.1665 0.1664 0.2797; 0.1665 0.6664 0.2797; 0.6665 0.1664 0.2797; 0.6665 0.6664 0.2797"}}, "notes_on_the_results": {"doubts": ["The gap of the film is closed in r²SCAN+rVV10, so electrons may have moved between its faces or into empty states. Its k-mesh is then too coarse, so its energies and the vacuum's step are unsure, and no band edge is given.", "By formal charges, the crystal's polarisation and any moved ions leave over 11 μC/cm² on each face. So its energy and stress include those of the field and the changed polarisation throughout it, and aren't its faces' own."]}, "run_times": ["a crystal's r²SCAN+rVV10 relaxation in VASP, with steps from PET-MAD (4 atoms): 391 s on 8 vCPUs (AMD EPYC).", "a search of the faces with the learned potential PET-MAD, 5 runs (12 to 64 atoms): 56 to 605 s each on 16 vCPUs (AMD EPYC, Intel Xeon).", "a film's r²SCAN+rVV10 relaxation in VASP, with steps from PET-MAD, 5 runs (64 atoms): 2,487 to 3,733 s each on 32 vCPUs (AMD EPYC, Intel Xeon).", "relaxations with the learned potential PET-MAD, 2 runs (12 to 64 atoms): 26 to 34 s each on 8 vCPUs (AMD EPYC).", "a film's single points in VASP, in r²SCAN+rVV10, r²SCAN, PBEsol and the LDA, with Bader's charges by critic2 (64 atoms): 5,848 s on 32 vCPUs (AMD EPYC).", "a film's r²SCAN+rVV10 single point in VASP, as a triplet (64 atoms): 1,136 s on 32 vCPUs (AMD EPYC).", "a crystal's single points in VASP, in r²SCAN+rVV10, r²SCAN, PBEsol and the LDA, with Bader's charges by critic2 (16 atoms): 402 s on 16 vCPUs (AMD EPYC).", "a crystal's single points in VASP, in r²SCAN+rVV10, r²SCAN, PBEsol and the LDA, with Bader's charges by critic2, 2 runs (4 atoms): 160 to 286 s each on 8 vCPUs (AMD EPYC).", "a film's r²SCAN+rVV10 relaxation in VASP, with steps from PET-MAD, 3 runs (12 atoms): 466 to 2,249 s each on 8 vCPUs (AMD EPYC, Intel Xeon).", "a film's single points in VASP, in r²SCAN+rVV10, r²SCAN, PBEsol and the LDA, with Bader's charges by critic2 (12 atoms): 1,601 s on 8 vCPUs (AMD EPYC).", "a film's r²SCAN+rVV10 single point in VASP, as a triplet (12 atoms): 935 s on 8 vCPUs (AMD EPYC).", "a molecule's r²SCAN+rVV10 relaxation in VASP, and its single points in the other functionals (4 atoms): 344 s on 16 vCPUs (Intel Xeon).", "a crystal's one-shot HSE06 single point in VASP, after one in r²SCAN+rVV10 (4 atoms): 320 s on 8 vCPUs (AMD EPYC).", "a crystal's one-shot HSE06 single point in VASP, after one in r²SCAN+rVV10 (16 atoms): 633 s on 16 vCPUs (AMD EPYC)."]}